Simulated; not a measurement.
{"formula": "SmRh2B2C", "space_group": "I4/mmm", "property": "relaxed structure and formation energy", "method": {"name": "r²SCAN", "program": "our DFT code", "known_error": "On compounds of trivalent lanthanides with 4f in the core in our tests, it missed measured volumes by 1.5% and five formation enthalpies by 0.1 eV per atom on average. Its competing phases and elements may have used any of our builds. Put on one zero, their energies agreed within 0.13 meV per atom in nine of ten, but about one magnetic run in fifty ended in another state."}, "notes": ["A learned potential took the relaxation's first steps, and DFT finished it. No distortion of lower symmetry was looked for, except any that an order of spins or orbitals brings, so the crystal may be unstable against one.", "The hull is built from a list of measured and predicted phases of these elements, in the same method. Most of those were relaxed by a learned potential and then loosely by DFT, which in a few left the potential's cell as it was.", "The states at the Fermi level are averaged over about 0.1 eV.", "Our list of phases has no other structure of this formula, so none was compared.", "Sm is calculated as trivalent, with its 4f electrons held in the core, so their moment and levels are left out. Its PAW file is pslibrary's, regenerated with an added f projector that was set by agreement with VASP.", "Holding 4f in the core leaves false steps in formation energy from one lanthanide to the next. The energy above the hull mostly cancels these steps. A frozen 4f shell overstates the lanthanides' contraction."], "values": {"formation_energy_eV_per_atom": -0.681, "energy_above_hull_meV_per_atom": 0, "band_gap_eV": 0.0, "states_at_fermi_level_per_eV_per_atom": 0.32, "unenhanced_sommerfeld_coefficient_mJ_per_K2_per_mol_of_atoms": 0.77, "density_g_per_cm3": 8.65, "volume_Å3_per_atom": 12.47, "magnetic_order_without_4f_moments": "none", "dimensions_of_bonding": 3, "is_polar": false, "nearest_neighbours_Å": {"B–C": 1.5, "Rh–B": 2.19, "Sm–C": 2.7}, "neighbours": {"Sm": "4 C at 2.70 Å, 10 B (8 at 3.08 and 2 at 3.64 Å), 8 Rh at 3.20 Å and 4 Sm at 3.81 Å", "Rh": "4 B at 2.19 Å, 4 Rh at 2.70 Å and 4 Sm at 3.20 Å [RhB₄ tetrahedron, angles 104 to 121°]", "B": "1 C at 1.50 Å and 4 Rh at 2.19 Å", "C": "2 B at 1.50 Å (180° apart) and 4 Sm at 2.70 Å"}, "lowest_mixture_of_other_formulas": [{"formula": "Sm2Rh5B4", "space_group": "Fmmm", "share_of_atoms": 0.733, "formation_energy_eV_per_atom": -0.783, "structure_is_by_analogy": true}, {"formula": "SmB2C2", "space_group": "P4/mbm", "share_of_atoms": 0.167, "formation_energy_eV_per_atom": -0.532, "structure_is_from": "the Materials Project"}, {"formula": "C", "share_of_atoms": 0.1}], "energy_above_that_mixture_meV_per_atom": -18}, "structure": {"cell": {"a": 3.815, "c": 10.283}, "sites": [["Sm", "2a", 0, 0, 0], ["Rh", "4d", 0, 0.5, 0.25], ["B", "4e", 0, 0, 0.3545], ["C", "2b", 0, 0, 0.5]], "relaxed_in": "r²SCAN", "before_relaxation": {"source": "a calculated one from the Materials Project", "space_group": "I4/mmm", "cell": {"a": 3.853, "c": 10.273}, "sites": [["Sm", "2a", 0, 0, 0], ["Rh", "4d", 0, 0.5, 0.25], ["B", "4e", 0, 0, 0.3542], ["C", "2b", 0, 0, 0.5]]}}, "notes_on_the_results": {"notes": ["Through its 4 C, Sm shares edges with 4 Sm, and corners with 4 Sm (Sm–C–Sm 180°). That count leaves out Rh and B.", "The formation energy is relative to rhombohedral Sm, fcc Rh, α-rhombohedral B and graphite.", "The relaxed crystal is itself among the listed phases, one from the Materials Project, and the Materials Project or the COD lists a sample in its space group.", "No lower state came from starting with parallel spins."]}, "run_times": {"relaxation_and_ground_state": ["Our DFT code, r²SCAN single point, 5 runs (6 atoms): from 6 s (147 k-points, spin-polarised) to 9 s (512 k-points, spin-polarised, light settings) on 4 vCPUs (AMD EPYC), summing to 37 s.", "Our DFT code, r²SCAN relaxation (6 atoms, 512 k-points, 5 steps): 10 s on 4 vCPUs (AMD EPYC).", "Our DFT code, r²SCAN single point with band energies (6 atoms, 576 k-points, bands at 284 k-points): 14 s on 4 vCPUs (Intel Xeon).", "Together these used 4.1 vCPU-minutes."]}}